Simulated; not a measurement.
{"formula": "Y4CuZn3", "space_group": "P4/mmm", "property": "relaxed structure and formation energy", "method": {"name": "r²SCAN", "program": "dft", "known_error": "On alloys and other crystals with few anions or none in our tests, it missed measured formation enthalpies by 0.05 eV per atom and volumes by 1.5% on average. Its competing phases and elements may have used any of our builds. Put on one zero, their energies agreed within 0.13 meV per atom in nine of ten, but about one magnetic run in fifty ended in another state."}, "notes": ["A learned potential took the relaxation's first steps, and DFT finished it. No distortion of lower symmetry was looked for, except any that an order of spins or orbitals brings, so the crystal may be unstable against one.", "The hull is built from a list of measured and predicted phases of these elements, in the same method. Most of those were relaxed by a learned potential and then loosely by DFT, which in a few left the potential's cell as it was.", "In our tests the cohesive energies of 22 transition metals missed by 0.4 eV per atom on average, and a compound carries its elements' errors in proportion.", "The states at the Fermi level are averaged over about 0.1 eV.", "A label such as Y1 counts that element's sites, in the structure's order.", "The formation energy is relative to hcp Y (ferromagnetic in r²SCAN, unlike the real metal; the moments lower that metal by about 40 meV per Y atom), fcc Cu and hcp Zn.", "Our list of phases has no other structure of this formula, so none was compared."], "values": {"formation_energy_eV_per_atom": -0.342, "energy_above_hull_meV_per_atom": 7, "cohesive_energy_eV_per_atom": 3.44, "band_gap_eV": 0.0, "states_at_fermi_level_per_eV_per_atom": 0.81, "unenhanced_sommerfeld_coefficient_mJ_per_K2_per_mol_of_atoms": 1.91, "density_g_per_cm3": 5.76, "volume_Å3_per_atom": 22.16, "magnetic_order": "none", "dimensions_of_bonding": 3, "is_polar": false, "nearest_neighbours_Å": {"Y–Cu": 3.02, "Y–Zn": 3.07}, "neighbours": {"Y1": "4 Cu at 3.02 Å, 4 Zn at 3.09 Å and 6 Y (1 at 3.41, 4 at 3.53 and 1 at 3.61 Å)", "Y2": "8 Zn (4 at 3.07 and 4 at 3.08 Å) and 6 Y (4 at 3.53, 1 at 3.60 and 1 at 3.61 Å)", "Cu": "8 Y at 3.02 Å, 4 Cu at 3.53 Å and 2 Zn at 3.53 Å", "Zn1": "8 Y at 3.08 Å", "Zn2": "8 Y (4 at 3.07 and 4 at 3.09 Å)"}, "shortest_distances_of_other_pairs_Å": {"Zn–Zn": 3.53}, "lowest_mixture_of_other_formulas": [{"formula": "YZn", "space_group": "Pm-3m", "share_of_atoms": 0.75, "formation_energy_eV_per_atom": -0.385, "structure_is_from": "the Materials Project"}, {"formula": "YCu", "space_group": "Pnma", "share_of_atoms": 0.25, "formation_energy_eV_per_atom": -0.242, "structure_is_from": "the Materials Project"}], "energy_above_that_mixture_meV_per_atom": 7}, "structure": {"cell": {"a": 3.529, "c": 14.234}, "sites": [["Y", "2g", 0, 0, 0.1199], ["Y", "2g", 0, 0, 0.3736], ["Cu", "1c", 0.5, 0.5, 0], ["Zn", "1d", 0.5, 0.5, 0.5], ["Zn", "2h", 0.5, 0.5, 0.2483]], "relaxed_in": "r²SCAN", "before_relaxation": {"source": "a calculated one from the Alexandria database", "space_group": "P4/mmm", "cell": {"a": 3.553, "c": 14.274}, "sites": [["Y", "2g", 0, 0, 0.1203], ["Y", "2g", 0, 0, 0.3735], ["Cu", "1c", 0.5, 0.5, 0], ["Zn", "1d", 0.5, 0.5, 0.5], ["Zn", "2h", 0.5, 0.5, 0.2484]]}}, "notes_on_the_results": {"notes": ["The relaxed crystal is itself among the listed phases, one from Alexandria.", "No lower state came from starting with parallel or opposed spins."]}, "run_times": {"relaxation_and_ground_state": ["The learned potential PET-MAD, first guess at the structure, which DFT may not use (8 atoms): 19 s on 4 vCPUs (AMD EPYC).", "r²SCAN single point, 12 runs: from 5 s (8 atoms, 200 k-points, light settings) to 24 s (16 atoms, 100 k-points, spin-polarised, light settings) on 4 vCPUs (AMD EPYC), summing to 2.9 min.", "r²SCAN single point (16 atoms, 128 k-points, spin-polarised, light settings): 20 s on 16 vCPUs (AMD EPYC).", "r²SCAN relaxation (8 atoms, 256 k-points, 4 steps): 20 s on 4 vCPUs (AMD EPYC).", "r²SCAN relaxation (8 atoms, 484 k-points, 4 steps): 9 s on 16 vCPUs (AMD EPYC).", "r²SCAN single point with band energies (8 atoms, 256 k-points, bands at 141 k-points): 7 s on 16 vCPUs (AMD EPYC).", "Together these used 24 vCPU-minutes."]}}